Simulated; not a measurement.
{"formula": "C3S2Cl4", "space_group": "P2_1/c", "property": "relaxed structure and formation energy", "method": {"name": "r²SCAN+rVV10", "program": "dft", "known_error": "On crystals of molecules or chains in our tests, it missed measured formation enthalpies by 0.07 eV per atom and volumes by 3% on average. Its competing phases and elements may have used any of our builds. Put on one zero, their energies agreed within 0.13 meV per atom in nine of ten, but about one magnetic run in fifty ended in another state."}, "notes": ["A learned potential took the relaxation's first steps, and DFT finished it. No distortion of lower symmetry was looked for, except any that an order of spins or orbitals brings, so the crystal may be unstable against one.", "The hull is built from a list of measured and predicted phases of these elements, in the same method. Most of those were relaxed by a learned potential and then loosely by DFT, which in a few left the potential's cell as it was.", "The cohesive energy is relative to free atoms, and not to free molecules.", "A label such as C1 counts that element's sites, in the structure's order.", "Our list of phases has no other structure of this formula, so none was compared."], "caution": "Some of these results are doubtful; see the notes after them.", "structure": {"cell": {"a": 6.805, "b": 14.69, "c": 9.426, "beta": 123.91}, "sites": [["C", "4e", 0.0088, 0.1761, 0.2729], ["C", "4e", 0.051, 0.084, 0.3125], ["C", "4e", 0.1647, 0.693, 0.3979], ["S", "4e", 0.1073, 0.5073, 0.3478], ["S", "4e", 0.2921, 0.6021, 0.532], ["Cl", "4e", 0.1596, 0.2395, 0.9191], ["Cl", "4e", 0.2527, 0.0412, 0.5078], ["Cl", "4e", 0.2596, 0.7031, 0.9861], ["Cl", "4e", 0.4117, 0.0795, 0.1783]], "relaxed_in": "r²SCAN+rVV10", "before_relaxation": {"source": "a calculated one from the Materials Cloud three-dimensional crystals database, as copied in the data set Massive Atomic Diversity", "space_group": "P2_1/c", "cell": {"a": 7.002, "b": 14.778, "c": 10.292, "beta": 129.72}, "sites": [["C", "4e", 0.0123, 0.1738, 0.2695], ["C", "4e", 0.0566, 0.0822, 0.3111], ["C", "4e", 0.162, 0.6896, 0.4036], ["S", "4e", 0.1017, 0.505, 0.3493], ["S", "4e", 0.2913, 0.5981, 0.536], ["Cl", "4e", 0.158, 0.2414, 0.9156], ["Cl", "4e", 0.2573, 0.0395, 0.5087], ["Cl", "4e", 0.2582, 0.708, 0.9968], ["Cl", "4e", 0.4154, 0.0783, 0.1705]]}}, "values": {"formation_energy_eV_per_atom": -0.074, "energy_above_hull_meV_per_atom": 134, "cohesive_energy_eV_per_atom": 3.91, "band_gap_eV": 1.92, "gap_is_direct": true, "least_direct_gap_eV": 1.92, "density_g_per_cm3": 2.06, "volume_Å3_per_atom": 21.72, "magnetic_order": "none", "dimensions_of_bonding": 0, "is_polar": false, "nearest_neighbours_Å": {"C–C": 1.39, "C–Cl": 1.69, "C–S": 1.7, "S–Cl": 2.9}, "neighbours": {"C1": "2 C at 1.39 Å (114° apart) and 1 Cl at 1.71 Å", "C2 and C3": "1 C at 1.39 Å, 1 Cl at 1.69 Å and 1 S at 1.70 to 1.71 Å", "S1 and S2": "1 C at 1.70 to 1.71 Å and 1 S at 2.02 Å (C–S–S 95°)", "Cl1, Cl2 and Cl3": "1 C at 1.69 to 1.71 Å", "Cl4": "2 S at 2.90 Å (41° apart)"}, "lowest_mixture_of_other_formulas": [{"formula": "S2Cl2", "space_group": "Fdd2", "share_of_atoms": 0.444, "formation_energy_eV_per_atom": -0.269, "structure_is_from": "the Materials Project"}, {"formula": "C2Cl6", "space_group": "Pnma", "share_of_atoms": 0.296, "formation_energy_eV_per_atom": -0.301, "structure_is_from": "the Materials Project"}, {"formula": "C", "share_of_atoms": 0.259}], "energy_above_that_mixture_meV_per_atom": 134}, "notes_on_the_results": {"notes": ["The strongest bonds, judged by their lengths, form separate C₃S₂Cl₃ groups and single Cl atoms, and the shortest contact between those is S–Cl at 2.90 Å.", "The formation energy is relative to graphite, orthorhombic S₈ and Cl₂ molecules.", "No moments survive from a start with parallel spins.", "The band gap is direct, at a point near k = (0.02, 0.05, 0.42). The valence bands are as high at Γ, to within 0.01 eV. Here k is in the reciprocal axes of the conventional cell.", "In our tests on crystals of molecules, so narrow a gap in r²SCAN+rVV10 was typically 25 to 40% narrower than HSE06's, which may itself be too narrow."]}, "run_times": {"relaxation_and_ground_state": ["The learned potential PET-MAD, first guess at the structure, which DFT may not use (36 atoms): 23 s on 4 vCPUs (Intel Xeon).", "r²SCAN+rVV10 single point (36 atoms, 12 k-points, spin-polarised): 31 s on 16 vCPUs (Intel Xeon).", "r²SCAN+rVV10 relaxation, 3 runs (36 atoms): from 8 s (12 k-points, 5 steps) to 26 s (60 k-points, 2 steps) on 16 vCPUs, summing to 56 s.", "r²SCAN+rVV10 single point with band energies, 4 runs (36 atoms, 12 k-points): from 8 s (bands at 31 k-points) to 17 s (bands at 15 k-points) on 16 vCPUs, summing to 48 s.", "Together these used 38 vCPU-minutes."]}}